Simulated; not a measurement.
{"formula": "CsRuAgH6", "space_group": "Cm", "property": "relaxed structure and formation energy", "method": {"name": "r²SCAN", "program": "dft", "known_error": "On compounds other than oxides and halides in our tests, it missed measured formation enthalpies by 0.06 eV per atom and volumes by 1.6% on average. Its competing phases and elements may have used any of our builds. Put on one zero, their energies agreed within 0.13 meV per atom in nine of ten, but about one magnetic run in fifty ended in another state."}, "notes": ["A learned potential took the relaxation's first steps, and DFT finished it. No distortion of lower symmetry was looked for, except any that an order of spins or orbitals brings, so the crystal may be unstable against one.", "The hull is built from a list of measured and predicted phases of these elements, in the same method. Most of those were relaxed by a learned potential and then loosely by DFT, which in a few left the potential's cell as it was.", "In our tests the cohesive energies of 22 transition metals missed by 0.4 eV per atom on average, and a compound carries its elements' errors in proportion.", "The formation energy leaves out zero-point energy, which matters with so much hydrogen.", "A label such as H1 counts that element's sites, in the structure's order.", "The formation energy is relative to bcc Cs, hcp Ru, fcc Ag and H₂ molecules.", "Our list of phases has no other structure of this formula, so none was compared."], "structure": {"cell": {"a": 10.129, "b": 3.566, "c": 6.665, "beta": 101.37}, "sites": [["Cs", "2a", 0, 0, 0], ["Ru", "2a", 0.364, 0, 0.4632], ["Ag", "2a", 0.6603, 0, 0.539], ["H", "2a", 0.2001, 0, 0.3855], ["H", "2a", 0.3038, 0, 0.6849], ["H", "2a", 0.3157, 0, 0.2153], ["H", "2a", 0.4893, 0, 0.3397], ["H", "2a", 0.5044, 0, 0.6567], ["H", "2a", 0.888, 0, 0.4418]], "relaxed_in": "r²SCAN", "before_relaxation": {"source": "a calculated one from the Alexandria database", "space_group": "Cm", "cell": {"a": 10.234, "b": 3.588, "c": 6.732, "beta": 101.8}, "sites": [["Cs", "2a", 0, 0, 0], ["Ru", "2a", 0.3684, 0, 0.4645], ["Ag", "2a", 0.6646, 0, 0.5387], ["H", "2a", 0.2043, 0, 0.3852], ["H", "2a", 0.3088, 0, 0.6849], ["H", "2a", 0.3183, 0, 0.217], ["H", "2a", 0.4924, 0, 0.3399], ["H", "2a", 0.5093, 0, 0.6584], ["H", "2a", 0.8918, 0, 0.4326]]}}, "values": {"formation_energy_eV_per_atom": -0.074, "energy_above_hull_meV_per_atom": 91, "cohesive_energy_eV_per_atom": 2.72, "band_gap_eV": 0.88, "gap_is_direct": false, "least_direct_gap_eV": 1.85, "density_g_per_cm3": 4.9, "volume_Å3_per_atom": 13.11, "magnetic_order": "none", "dimensions_of_bonding": 3, "is_polar": true, "nearest_neighbours_Å": {"Ru–H": 1.63, "Ag–H": 1.9, "Cs–H": 2.9}, "neighbours": {"Cs": "10 H at 2.90 to 3.24 Å", "Ru": "7 H at 1.63 to 1.81 Å and 3 Ag (2 at 2.85 and 1 at 2.94 Å) [distorted RuH₇ pentagonal bipyramid]", "Ag": "7 H at 1.90 to 2.52 Å and 3 Ru (2 at 2.85 and 1 at 2.94 Å)", "H1": "1 Ru at 1.64 Å, 2 Ag at 2.13 Å and 1 Cs at 2.94 Å", "H2": "1 Ru at 1.71 Å, 2 Ag at 2.38 Å and 2 Cs at 3.15 Å", "H3": "1 Ru at 1.63 Å and 3 Cs (2 at 3.13 and 1 at 3.24 Å)", "H4 and H5": "1 Ru at 1.64 to 1.72 Å, 1 Ag at 1.90 to 1.96 Å and 2 Cs at 2.90 to 2.91 Å", "H6": "2 Ru at 1.81 Å (161° apart) and 1 Ag at 2.52 Å"}, "shortest_distances_of_other_pairs_Å": {"Cs–Cs": 3.57, "Ru–Ru": 3.57, "Ag–Ag": 3.57, "Cs–Ru": 3.99}, "lowest_mixture_of_other_formulas": [{"formula": "Cs2RuH8", "space_group": "I-42m", "share_of_atoms": 0.611, "formation_energy_eV_per_atom": -0.269, "structure_is_from": "our own calculations"}, {"formula": "H2", "share_of_atoms": 0.222}, {"formula": "Ag", "share_of_atoms": 0.111}, {"formula": "Ru", "share_of_atoms": 0.056}], "energy_above_that_mixture_meV_per_atom": 91}, "notes_on_the_results": {"notes": ["Through its 7 H, Ru shares faces with 2 Ag, an edge with 1 Ag, and corners with 2 Ru. Through its 7 H, Ag shares faces with 2 Ru, and edges with 1 Ru and 2 Ag. That count leaves out Cs.", "No moments survive from a start with parallel spins.", "The band gap is indirect, from the zone-boundary point k = (1, 0, 0) to a point near k = (0, 0.52, 0.5). The least direct gap lies at a point near k = (0, 0.52, 0). Here k is in the reciprocal axes of the conventional cell.", "At its size, the gap in r²SCAN is typically 20 to 40% too narrow, by our tests, and can be under half the real one."]}, "run_times": {"relaxation_and_ground_state": ["The learned potential PET-MAD, first guess at the structure, which DFT may not use (9 atoms): 13 s on 4 vCPUs (Intel Xeon).", "r²SCAN single point, 2 runs (9 atoms): 20 s (384 k-points) and 25 s (100 k-points, spin-polarised) on 4 vCPUs (Intel Xeon).", "r²SCAN relaxation (9 atoms, 192 k-points, 6 steps): 12 s on 16 vCPUs (Intel Xeon).", "r²SCAN single point with band energies (9 atoms, 200 k-points, bands at 264 k-points): 7 s on 16 vCPUs (Intel Xeon).", "r²SCAN single point with band energies (9 atoms, 200 k-points, bands at 28 k-points): 20 s on 4 vCPUs (Intel Xeon).", "Together these used 10 vCPU-minutes."]}}